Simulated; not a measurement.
{"material": "Ba₀.₅Pb₀.₅Zr₀.₅Ge₀.₅O₃/K₀.₅Na₀.₅Ta₀.₂₅Nb₀.₇₅O₃ on CaZrO₃(001)", "family": "junctions of perovskite oxides", "design": {"substrate": "CaZrO3", "face": "001", "first": "Ba0.5Pb0.5Zr0.5Ge0.5O3", "second": "K0.5Na0.5Ta0.25Nb0.75O3"}, "junction": "Ba₀.₅Pb₀.₅Zr₀.₅Ge₀.₅O₃/K₀.₅Na₀.₅Ta₀.₂₅Nb₀.₇₅O₃ on CaZrO₃(001)", "structure": "perovskite", "substrate": "CaZrO₃", "face": "(001)", "method": {"program": "dft", "version": "0.2.0 for most permittivities and relaxations of superlattices", "settings": "PAW at 520 eV. Each layer is relaxed in r²SCAN as a strained bulk crystal. Its band edges are those of a dielectric-dependent hybrid, which is PBE0 with its share of exact exchange set once to the inverse of the layer's electronic permittivity in r²SCAN. r²SCAN adds the shifts from a finer k-mesh and from spin–orbit coupling. The potentials at the atoms of an r²SCAN superlattice line up the two layers, whose middles are held while the interfaces relax, and the barriers are the mean of its two interfaces'."}, "check_against_measurements": {"summary": "The barrier for holes was compared with five measured junctions (Schafranek et al., 2011; Treske et al., 2015; Baniecki et al., 2017; Kim et al., 2019; Hoffmann et al., 2026), which are too few for a verdict. Two of the five are photoemission values that their authors think 0.3 and 0.4 eV too small, and two more junctions were left out since laboratories disagree. Its mean error was 0.58 eV in a value, more than the measured values' mean size of 0.34 eV, and 0.43 eV in a change between two junctions, which beats predicting no change (0.73 eV) only through one of the five. Two barriers calculated as 1.1 eV were measured as 0.16 and 0.30 eV, and one calculated as −0.54 eV as 0.15 eV. HSE06, which hadn't been chosen beforehand, did better on the same five, with 0.37 eV in a value and 0.16 eV in a change. The barrier for electrons did worse than predicting no change, with a mean error of 1.2 eV on six junctions, whose values were derived from valence offsets and gaps, or from tunnelling fits that their authors call underestimates (Kim et al., 2017 and 2019; Cho et al., 2021). Alloys and the gaps are unchecked.", "properties": {"barrier for holes": {"bar": "missed, with too few cases, an error in a change of 0.43 eV, against a bar of 0.35 and 0.73 for predicting no change, and an error in a value of 0.58 eV, against a bar of 0.17", "least_change_taken_as_resolved": "0.75 eV"}}, "failed": {"barrier for electrons": "an error in a change of 0.83 eV, against a bar of 0.13 and 0.27 for predicting no change"}}, "warnings": "An alloy is one small ordered cell, the interfaces are undoped, and the atoms don't vibrate. Whether a layer could be grown, or would relax its strain, separate or take another structure, is untested. Each bulk layer keeps a centre of inversion, so a ferroelectric is calculated unpolarised. The superlattice's free planes can polarise. In five junctions with a titanate, barring their moves in the plane changed the r²SCAN line-up by up to 0.05 eV. Relaxed in the DFT code's r²SCAN, eleven alloys' lattice constants lay from 0.1% below to 0.8% above the interpolated ones, so an alloy's strains can be out by that much. Two B cations in equal amounts are in rock-salt order, whose gap may be far from a random alloy's. The layers share an AO plane at one interface and a BO₂ plane at the other, and the barriers are the mean of the two. Those planes leave no charge even where the cations' valences differ, so any electron gas is left out.", "definitions": "The barrier for electrons is the second layer's conduction edge less the first's, and that for holes is the first's valence edge less the second's. Of the four methods, the last is the result, and the only one that the check against measurements speaks of. The substrate only sets the lattice in the plane. Strain is positive under tension, against a lattice that in an alloy is interpolated linearly between calculated ones.", "barriers_from_the_first_layer_into_the_second_eV": {"r²SCAN": {"electrons": -2.369, "holes": 0.33}, "HSE06": {"electrons": -2.373, "holes": 0.5}, "dielectric-dependent hybrid": {"electrons": -2.374, "holes": 0.408}, "that hybrid with spin–orbit coupling": {"electrons": -1.774, "holes": 0.414}}, "calculated_alignment": "staggered (type II)", "layers": [{"material": "Ba₀.₅Pb₀.₅Zr₀.₅Ge₀.₅O₃", "is_an_ordered_model_of_an_alloy": true, "strains_along_the_cell_vectors_in_the_plane_percent": [-0.35, -0.35], "principal_strains_in_the_plane_percent": [-0.35, -0.35], "strain_along_the_growth_percent": -0.12, "mean_bonds_A": {"Zr–O": 2.096, "Ge–O": 1.917}, "mean_B_O_B_angles_degrees": {"in the plane": 179.5, "across the plane": 179.8}, "electronic_permittivity_r2scan": 5.13, "share_of_exact_exchange": 0.195, "orbitals_of_the_edges_r2scan": {"valence": {"O 2p": 0.775, "Pb 6s": 0.22}, "conduction": {"O 2s": 0.067, "O 2p": 0.061, "Zr 5s": 0.005, "Zr 4d": 0.413, "Ge 4p": 0.04, "Ba 6s": 0.013, "Ba 5p": 0.006, "Pb 6p": 0.389}}, "gap_eV": {"r²SCAN": 4.034, "HSE06": 4.753, "dielectric-dependent hybrid": 5.035, "that hybrid with spin–orbit coupling": 4.409}, "structure_before_relaxing_A": {"symbols": ["O", "O", "O", "O", "O", "O", "O", "O", "O", "O", "O", "O", "Zr", "Ge", "Ge", "Zr", "Ba", "Pb", "Ba", "Pb"], "cell": [[5.671, 0.0, 0.0], [0.0, 5.671, 0.0], [0.0, 0.0, 8.065018]], "positions": [[1.275975, 1.559525, -0.201633], [4.111475, 1.275975, 0.201633], [1.559525, 4.395025, -0.201633], [4.395025, 4.111475, 0.201633], [0.28354, 0.0, 2.016254], [2.55196, 2.8355, 2.016254], [1.275975, 1.559525, 4.234142], [4.111475, 1.275975, 3.830876], [1.559525, 4.395025, 4.234142], [4.395025, 4.111475, 3.830876], [-0.28354, 0.0, 6.048763], [3.11904, 2.8355, 6.048763], [0.0, 0.0, 0.0], [2.8355, 2.8355, 0.0], [0.0, 0.0, 4.032509], [2.8355, 2.8355, 4.032509], [2.8355, 0.0, 2.016254], [0.0, 2.8355, 2.016254], [2.8355, 0.0, 6.048763], [0.0, 2.8355, 6.048763]]}, "structure_after_relaxing_A": {"symbols": ["O", "O", "O", "O", "O", "O", "O", "O", "O", "O", "O", "O", "Zr", "Ge", "Ge", "Zr", "Ba", "Pb", "Ba", "Pb"], "cell": [[5.671, 0.0, 0.0], [0.0, 5.671, 0.0], [0.001285, 8e-06, 8.038046]], "positions": [[1.476162, 1.487679, 8.03729], [4.196356, 1.487932, 0.001242], [1.475929, 4.183076, 8.036804], [4.196124, 4.183329, 0.000756], [0.001711, -0.000611, 2.098546], [2.831722, 2.835861, 1.920496], [1.348121, 1.360972, 4.019213], [4.32385, 1.360641, 4.018212], [1.348436, 4.310367, 4.019834], [4.324164, 4.310036, 4.018833], [5.670575, 0.000619, 5.9395], [2.840563, 2.835147, 6.11755], [-0.0, 0.0, -0.0], [2.8355, 2.8355, 0.0], [0.000643, 4e-06, 4.019023], [2.836143, 2.835504, 4.019023], [2.83657, 4e-06, 2.009471], [0.005496, 2.835975, 2.009553], [2.835715, 4e-06, 6.028576], [-0.004211, 2.835033, 6.028493]]}}, {"material": "K₀.₅Na₀.₅Ta₀.₂₅Nb₀.₇₅O₃", "is_an_ordered_model_of_an_alloy": true, "strains_along_the_cell_vectors_in_the_plane_percent": [1.81, 1.81], "principal_strains_in_the_plane_percent": [1.81, 1.81], "strain_along_the_growth_percent": 0.45, "mean_bonds_A": {"Ta–O": 1.995, "Nb–O": 1.997}, "mean_B_O_B_angles_degrees": {"in the plane": 179.0, "across the plane": 180.0}, "electronic_permittivity_r2scan": 5.42, "share_of_exact_exchange": 0.184, "orbitals_of_the_edges_r2scan": {"valence": {"O 2p": 1.0}, "conduction": {"Ta 5d": 0.012, "Nb 4d": 0.987}}, "gap_eV": {"r²SCAN": 1.995, "HSE06": 2.88, "dielectric-dependent hybrid": 3.068, "that hybrid with spin–orbit coupling": 3.048}, "structure_before_relaxing_A": {"symbols": ["O", "O", "O", "O", "O", "O", "O", "O", "O", "O", "O", "O", "Ta", "Nb", "Nb", "Nb", "K", "Na", "K", "Na"], "cell": [[5.671, 0.0, 0.0], [0.0, 5.671, 0.0], [0.0, 0.0, 7.793514]], "positions": [[1.275975, 1.559525, -0.194817], [4.111475, 1.275975, 0.194817], [1.559525, 4.395025, -0.194817], [4.395025, 4.111475, 0.194817], [0.28358, 0.0, 1.948378], [2.55192, 2.8355, 1.948378], [1.275975, 1.559525, 4.091574], [4.111475, 1.275975, 3.70194], [1.559525, 4.395025, 4.091574], [4.395025, 4.111475, 3.70194], [-0.28358, 0.0, 5.845135], [3.11908, 2.8355, 5.845135], [0.0, 0.0, 0.0], [2.8355, 2.8355, 0.0], [0.0, 0.0, 3.896757], [2.8355, 2.8355, 3.896757], [2.8355, 0.0, 1.948378], [0.0, 2.8355, 1.948378], [2.8355, 0.0, 5.845135], [0.0, 2.8355, 5.845135]]}, "structure_after_relaxing_A": {"symbols": ["O", "O", "O", "O", "O", "O", "O", "O", "O", "O", "O", "O", "Ta", "Nb", "Nb", "Nb", "K", "Na", "K", "Na"], "cell": [[5.671, 0.0, 0.0], [0.0, 5.671, 0.0], [1e-05, -7e-06, 7.913501]], "positions": [[1.404112, 1.428035, 7.912922], [4.266886, 1.428029, 0.000155], [1.404124, 4.242964, 7.913346], [4.266897, 4.242958, 0.000579], [0.000489, 0.000372, 1.978436], [2.834908, 2.835226, 1.977605], [1.405387, 1.430585, 3.957321], [4.265629, 1.430594, 3.956601], [1.40538, 4.240399, 3.9569], [4.265623, 4.240408, 3.95618], [5.67052, -0.000379, 5.935065], [2.836102, 2.835767, 5.935896], [0.0, -0.0, 0.0], [2.8355, 2.8355, 0.0], [5e-06, -4e-06, 3.956751], [2.835505, 2.835496, 3.956751], [2.835505, 4.9e-05, 1.981713], [3.4e-05, 2.835541, 1.983717], [2.835505, -5.6e-05, 5.931788], [-2.4e-05, 2.835452, 5.929784]]}}], "superlattice": {"thicknesses_A": {"Ba₀.₅Pb₀.₅Zr₀.₅Ge₀.₅O₃": 22.1, "K₀.₅Na₀.₅Ta₀.₂₅Nb₀.₇₅O₃": 25.7}, "atoms_held": [1, 3, 6, 8, 11, 14, 17, 20, 23, 26, 29, 31, 34, 36, 39, 42, 45, 48, 51, 53, 56, 59, 63, 66, 70, 73, 76, 79, 82, 85, 89, 92, 95, 98, 102, 105, 108, 111, 115, 118], "structure_before_relaxing_A": {"symbols": ["O", "O", "O", "O", "O", "O", "O", "O", "O", "O", "O", "O", "O", "O", "O", "O", "O", "O", "O", "O", "O", "O", "O", "O", "O", "O", "O", "O", "O", "O", "O", "O", "O", "Zr", "Zr", "Zr", "Ge", "Ge", "Ge", "Ge", "Ge", "Zr", "Zr", "Zr", "Ba", "Ba", "Ba", "Pb", "Pb", "Pb", "Ba", "Ba", "Pb", "Pb", "Pb", "O", "O", "O", "O", "O", "O", "O", "O", "O", "O", "O", "O", "O", "O", "O", "O", "O", "O", "O", "O", "O", "O", "O", "O", "O", "O", "O", "O", "O", "O", "O", "O", "O", "O", "O", "O", "O", "O", "O", "Ta", "Ta", "Ta", "Nb", "Nb", "Nb", "Nb", "Nb", "Nb", "Nb", "Nb", "Nb", "Nb", "K", "K", "K", "Na", "Na", "Na", "K", "K", "K", "K", "Na", "Na", "Na"], "cell": [[5.671, 0.0, 0.0], [0.0, 5.671, 0.0], [0.003566, -1e-06, 47.823505]], "positions": [[1.478443, 1.48767, 47.822749], [1.476162, 1.487679, 8.03729], [1.477447, 1.487687, 16.075336], [4.197641, 1.48794, 8.039288], [4.198926, 1.487948, 16.077334], [1.47821, 4.183067, 47.822263], [1.475929, 4.183076, 8.036804], [1.477214, 4.183084, 16.07485], [4.197409, 4.183337, 8.038802], [4.198694, 4.183345, 16.076848], [0.001711, 5.670389, 2.098546], [0.002996, 5.670397, 10.136592], [0.004281, 5.670405, 18.174638], [2.831722, 2.835861, 1.920496], [2.833007, 2.835869, 9.958542], [2.834292, 2.835877, 17.996588], [1.348121, 1.360972, 4.019213], [1.349406, 1.36098, 12.057259], [1.350691, 1.360988, 20.095305], [4.32385, 1.360641, 4.018212], [4.325135, 1.360649, 12.056258], [4.32642, 1.360657, 20.094304], [1.348436, 4.310367, 4.019834], [1.349721, 4.310375, 12.05788], [1.351006, 4.310383, 20.095926], [4.324164, 4.310036, 4.018833], [4.325449, 4.310044, 12.056879], [4.326734, 4.310052, 20.094925], [5.670575, 0.000619, 5.9395], [5.67186, 0.000627, 13.977546], [2.840563, 2.835147, 6.11755], [2.841848, 2.835155, 14.155596], [2.843133, 2.835163, 22.193642], [-0.0, 0.0, -0.0], [0.001285, 8e-06, 8.038046], [0.00257, 1.6e-05, 16.076092], [2.836785, 2.835508, 8.038046], [2.83807, 2.835516, 16.076092], [0.000643, 4e-06, 4.019023], [0.001928, 1.2e-05, 12.057069], [0.003213, 2e-05, 20.095115], [2.836143, 2.835504, 4.019023], [2.837428, 2.835512, 12.057069], [2.838713, 2.83552, 20.095115], [2.83657, 4e-06, 2.009471], [2.837855, 1.2e-05, 10.047517], [2.83914, 2e-05, 18.085563], [0.005496, 2.835975, 2.009553], [0.006781, 2.835983, 10.047599], [0.008066, 2.835991, 18.085645], [2.835715, 4e-06, 6.028576], [2.837, 1.2e-05, 14.066622], [5.666789, 2.835033, 6.028493], [5.668074, 2.835041, 14.066539], [5.669359, 2.835049, 22.104585], [1.407638, 1.428062, 24.082423], [1.407648, 1.428055, 31.995924], [1.407658, 1.428048, 39.909425], [4.270422, 1.428049, 24.083157], [4.270432, 1.428042, 31.996658], [4.270442, 1.428035, 39.910159], [4.266886, 1.428029, 0.000155], [1.40765, 4.242991, 24.082847], [1.40766, 4.242984, 31.996348], [1.40767, 4.242977, 39.909849], [4.270433, 4.242978, 24.083581], [4.270443, 4.242971, 31.997082], [4.270453, 4.242964, 39.910583], [4.266897, 4.242958, 0.000579], [0.004025, 0.000392, 26.061438], [0.004035, 0.000385, 33.974939], [0.004045, 0.000378, 41.88844], [2.838444, 2.835246, 26.060607], [2.838454, 2.835239, 33.974108], [2.838464, 2.835232, 41.887609], [1.408923, 1.430605, 28.040323], [1.408933, 1.430598, 35.953824], [1.408943, 1.430591, 43.867325], [4.269165, 1.430614, 28.039603], [4.269175, 1.430607, 35.953104], [4.269185, 1.4306, 43.866605], [1.408916, 4.240419, 28.039902], [1.408926, 4.240412, 35.953403], [1.408936, 4.240405, 43.866904], [4.269159, 4.240428, 28.039182], [4.269169, 4.240421, 35.952683], [4.269179, 4.240414, 43.866184], [0.003046, 5.670648, 22.104566], [0.003056, 5.670641, 30.018067], [0.003066, 5.670634, 37.931568], [5.674076, 5.670627, 45.845069], [2.839638, 2.835787, 30.018898], [2.839648, 2.83578, 37.932399], [2.839658, 2.835773, 45.8459], [0.003536, 2e-05, 24.083002], [0.003546, 1.3e-05, 31.996503], [0.003556, 6e-06, 39.910004], [2.839036, 2.83552, 24.083002], [2.839046, 2.835513, 31.996503], [2.839056, 2.835506, 39.910004], [2.8355, 2.8355, -0.0], [0.003541, 1.6e-05, 28.039753], [0.003551, 9e-06, 35.953254], [0.003561, 2e-06, 43.866755], [2.839041, 2.835516, 28.039753], [2.839051, 2.835509, 35.953254], [2.839061, 2.835502, 43.866755], [2.839041, 6.9e-05, 26.064715], [2.839051, 6.2e-05, 33.978216], [2.839061, 5.5e-05, 41.891717], [0.00357, 2.835561, 26.066719], [0.00358, 2.835554, 33.98022], [0.00359, 2.835547, 41.893721], [2.839031, 5.670971, 22.101289], [2.839041, 5.670964, 30.01479], [2.839051, 5.670957, 37.928291], [2.839061, 5.67095, 45.841792], [0.003512, 2.835472, 30.012786], [0.003522, 2.835465, 37.926287], [0.003532, 2.835458, 45.839788]]}, "structure_after_relaxing_A": {"symbols": ["O", "O", "O", "O", "O", "O", "O", "O", "O", "O", "O", "O", "O", "O", "O", "O", "O", "O", "O", "O", "O", "O", "O", "O", "O", "O", "O", "O", "O", "O", "O", "O", "O", "Zr", "Zr", "Zr", "Ge", "Ge", "Ge", "Ge", "Ge", "Zr", "Zr", "Zr", "Ba", "Ba", "Ba", "Pb", "Pb", "Pb", "Ba", "Ba", "Pb", "Pb", "Pb", "O", "O", "O", "O", "O", "O", "O", "O", "O", "O", "O", "O", "O", "O", "O", "O", "O", "O", "O", "O", "O", "O", "O", "O", "O", "O", "O", "O", "O", "O", "O", "O", "O", "O", "O", "O", "O", "O", "O", "Ta", "Ta", "Ta", "Nb", "Nb", "Nb", "Nb", "Nb", "Nb", "Nb", "Nb", "Nb", "Nb", "K", "K", "K", "Na", "Na", "Na", "K", "K", "K", "K", "Na", "Na", "Na"], "cell": [[5.671, 0.0, 0.0], [0.0, 5.671, 0.0], [0.003566, -1e-06, 47.823505]], "positions": [[1.392589, 1.538127, 47.893179], [1.476162, 1.487679, 8.03729], [1.487316, 1.480123, 16.078366], [4.197641, 1.48794, 8.039288], [4.202181, 1.487703, 16.07696], [1.587155, 4.326833, 47.867011], [1.475929, 4.183076, 8.036804], [1.484112, 4.185095, 16.078125], [4.197409, 4.183337, 8.038802], [4.204351, 4.17863, 16.078519], [-0.02094, 5.609089, 2.135891], [0.002996, 5.670397, 10.136592], [-0.012635, 5.662263, 18.177567], [2.929436, 2.855023, 2.000676], [2.833007, 2.835869, 9.958542], [2.888888, 2.834197, 17.994772], [1.352695, 1.336294, 4.044407], [1.349406, 1.36098, 12.057259], [1.331256, 1.349431, 20.111071], [4.323875, 1.368866, 4.052919], [4.325135, 1.360649, 12.056258], [4.339846, 1.374344, 20.100653], [1.339585, 4.309185, 4.064783], [1.349721, 4.310375, 12.05788], [1.32059, 4.296966, 20.108527], [4.32093, 4.293331, 4.059094], [4.325449, 4.310044, 12.056879], [4.346614, 4.280265, 20.104583], [5.655009, 0.002711, 5.955941], [5.67186, 0.000627, 13.977546], [2.885944, 2.832085, 6.14611], [2.841848, 2.835155, 14.155596], [2.886553, 2.835535, 22.162613], [-0.02829, 0.014019, -0.004965], [0.001285, 8e-06, 8.038046], [0.007436, 0.004111, 16.080014], [2.836785, 2.835508, 8.038046], [2.826765, 2.834156, 16.071717], [-0.018546, 0.003773, 4.041346], [0.001928, 1.2e-05, 12.057069], [-0.014202, 0.016674, 20.106437], [2.764462, 2.830332, 4.067199], [2.837428, 2.835512, 12.057069], [2.771993, 2.816637, 20.089837], [2.810541, 0.016124, 2.051539], [2.837855, 1.2e-05, 10.047517], [2.821354, -0.007695, 18.110995], [-0.180342, 2.926807, 2.103671], [0.006781, 2.835983, 10.047599], [-0.133618, 2.8525, 18.063614], [2.81941, -0.003, 6.048479], [2.837, 1.2e-05, 14.066622], [5.551318, 2.835239, 6.054972], [5.668074, 2.835041, 14.066539], [5.567477, 2.996044, 21.905912], [1.413093, 1.397512, 24.090772], [1.407648, 1.428055, 31.995924], [1.388, 1.434794, 39.897191], [4.261742, 1.395547, 24.106303], [4.270432, 1.428042, 31.996658], [4.249441, 1.431113, 39.892566], [4.130578, 1.359006, 0.038137], [1.407284, 4.220517, 24.114149], [1.40766, 4.242984, 31.996348], [1.388447, 4.24052, 39.897159], [4.275922, 4.210689, 24.123241], [4.270443, 4.242971, 31.997082], [4.249945, 4.243047, 39.891966], [4.363139, 4.08087, 0.0364], [0.005828, -0.056847, 26.061278], [0.004035, 0.000385, 33.974939], [-0.002616, -0.000164, 41.855665], [2.839249, 2.799354, 26.082626], [2.838454, 2.835239, 33.974108], [2.865053, 2.840602, 41.862582], [1.411758, 1.402219, 28.05378], [1.408933, 1.430598, 35.953824], [1.429317, 1.430668, 43.815192], [4.270673, 1.40943, 28.05102], [4.269175, 1.430607, 35.953104], [4.287068, 1.453006, 43.82655], [1.405344, 4.208937, 28.043654], [1.408926, 4.240412, 35.953403], [1.40545, 4.22967, 43.815091], [4.259731, 4.216131, 28.03885], [4.269169, 4.240421, 35.952683], [4.262377, 4.258283, 43.830195], [-0.01665, 5.592818, 22.090016], [0.001316, 5.616794, 30.016913], [0.003066, 5.670634, 37.931568], [5.700781, 5.671279, 45.763118], [2.840584, 2.82467, 30.026437], [2.839648, 2.83578, 37.932399], [2.888687, 2.840936, 45.798486], [-0.011724, 0.121125, 24.062195], [0.003546, 1.3e-05, 31.996503], [0.097711, 0.003926, 39.906752], [2.814663, 2.943644, 24.123457], [2.839046, 2.835513, 31.996503], [2.93722, 2.839184, 39.883326], [2.794611, 2.844772, -0.094574], [0.001451, 0.168706, 28.03157], [0.003551, 9e-06, 35.953254], [-0.164445, 0.012399, 43.848282], [2.833666, 2.988512, 28.054741], [2.839051, 2.835509, 35.953254], [2.663304, 2.842968, 43.79655], [2.833809, 0.072322, 26.074443], [2.839051, 6.2e-05, 33.978216], [2.818576, 0.005086, 41.85533], [-0.032838, 3.097314, 26.090607], [0.00358, 2.835554, 33.98022], [-0.072562, 2.851096, 41.837421], [2.821947, 5.70561, 22.076821], [2.838486, 5.714246, 30.029065], [2.839051, 5.670957, 37.928291], [2.777889, 5.6838, 45.788327], [-0.001818, 3.004483, 30.045009], [0.003522, 2.835465, 37.926287], [-0.239247, 2.875374, 45.702934]]}}, "run_times": ["r²SCAN relaxation of a strained layer in the DFT code, 4 runs (20 atoms): 36 to 70 s each on 16 vCPUs (AMD EPYC, Intel Xeon).", "r²SCAN bands and permittivity of a strained layer in the DFT code, 2 runs (20 atoms): 128 to 164 s each on 16 vCPUs (Intel Xeon).", "r²SCAN, HSE06, dielectric-dependent hybrid and spin–orbit levels of a strained layer in the DFT code, 2 runs (20 atoms): 258 to 349 s each on 16 vCPUs (Intel Xeon).", "r²SCAN relaxation of the superlattice (120 atoms): 443 s on 16 vCPUs (AMD EPYC)."]}